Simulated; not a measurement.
{"formula": "Y2MgRu2", "space_group": "P4/mbm", "property": "plasma frequency and Fermi velocity", "method": {"name": "r²SCAN", "program": "The DFT code and BoltzTraP2 26.3.1", "known_error": "In our tests on 28 metals, its plasma frequencies missed the measured ones by 13% in the median and were mostly too high, most of all in the magnets Fe and FeSn, at 1.7 and 2.6 times the measured."}, "notes": ["BoltzTraP2 interpolated the bands from 644 irreducible k-points. The sums over the Fermi surface are at 300 K, without spin–orbit coupling. The plasma frequency is Drude's, unscreened. All electrons are taken to have one mean free path λ, which isn't calculated. Correlations that make electrons heavier are left out.", "These are the figures of the magnetic order that is given, and can change much with that order."], "caution": "The crystal's structure or ground state is in some doubt; see the notes after the results.", "structure": {"cell": {"a": 7.103, "c": 4.18}, "sites": [["Y", "4g", 0.1751, 0.6751, 0], ["Mg", "2b", 0, 0, 0.5], ["Ru", "4h", 0.3747, 0.8747, 0.5]], "relaxed_in": "r²SCAN", "starting_structure": "a calculated one from the Alexandria database"}, "values": {"plasma_frequency_eV": 2.63, "rms_fermi_velocity_1e5_m_per_s": 2.79, "resistivity_times_mean_free_path_1e-16_ohm_m2": 22.9, "lowest_plasma_frequency_eV": 2.23, "highest_plasma_frequency_eV": 2.81, "resistivity_times_mean_free_path_along_best_axis_1e-16_ohm_m2": 19.9, "resistivity_times_mean_free_path_along_worst_axis_1e-16_ohm_m2": 32.8, "spin_polarisation_of_current_percent": 3}, "ground_state": {"method": "r²SCAN", "program": "dft", "energy_above_hull_meV_per_atom": 68, "magnetic_order": "ferromagnetic", "kind_of_order_is_decided_in_this_method": false}, "notes_on_the_results": {"notes": ["The plasma frequency is 2.81 eV in the ab plane and 2.23 along c, with a root mean square of 2.63.", "The resistivity times λ is 19.9 × 10⁻¹⁶ Ω m² in the ab plane and 32.8 along c, with a harmonic mean of 22.9.", "The mean plasma frequency is 1.89 eV for the majority spin and 1.83 eV for the minority spin, which add in squares. In these sums the two spins have 0.20 and 0.52 states per eV and atom, with root-mean-square velocities of 3.78 and 2.29 × 10⁵ m/s. With one relaxation time, the current's spin polarisation is 3%, in favour of the majority spin.", "The remaining notes are on the crystal's structure and ground state.", "Another structure of this formula, one from Alexandria in space group Immm, lies 47 meV per atom below the crystal.", "The magnetic order is undecided, since the lowest states are too close to rank with confidence. DFT often gives a metal weak moments that the real one lacks, so this one's may not be real."]}, "run_times": {"this_property": ["r²SCAN single point with band energies, 7 runs (10 atoms, 400 k-points, spin-polarised): from 14 s (bands at 110 k-points) to 40 s (bands at 320 k-points) on 16 vCPUs, summing to 3.2 min.", "BoltzTraP2, band interpolation and Boltzmann transport, 4 runs (10 atoms, 18 bands): from 4 s (48 irreducible k-points) to 9 s (644 irreducible k-points) on 4 vCPUs (AMD EPYC), summing to 23 s.", "Together these used 52 vCPU-minutes."]}}